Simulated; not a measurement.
{"formula": "Sr3LaCu4O8", "space_group": "Pmc2_1", "property": "band gap and magnetic moments under pressure", "method": {"name": "r²SCAN, from cells of slightly less and more volume with the shape and atoms relaxed, at 0 K", "program": "dft", "known_error": "In our tests of r²SCAN on nine mostly stiff crystals without moments, the gap's dE/d ln V was on average 1.0 eV from the measured one and its dE/dP 7 meV per GPa, though a soft crystal's error per GPa can be many times that, and those tests say nothing of a magnet's slopes."}, "notes": ["The remaining notes are on the crystal's structure and ground state.", "r²SCAN binds monovalent Cu in oxides too weakly against divalent Cu and the metal, by about 0.1 eV for each Cu atom in our test against measurement. So it makes Cu₂O unstable against CuO and Cu, though the real one is stable.", "r²SCAN can choose the wrong magnetic order, or give one to a crystal that really has none."], "caution": "Some of these results are doubtful; see the notes after them.", "values": {"gap_slope_with_pressure_meV_per_GPa": 4.4, "gap_slope_with_log_volume_eV": -0.49, "least_direct_gap_slope_with_log_volume_eV": -0.49, "log_moment_slope_with_log_volume": 0.49, "hydrostatic_bulk_modulus_GPa": 113}, "structure": {"cell": {"a": 3.662, "b": 10.944, "c": 11.042}, "sites": [["Sr", "2a", 0, 0.0055, 0], ["Sr", "2a", 0, 0.2175, 0.2708], ["Sr", "2a", 0, 0.4888, 0.0653], ["La", "2a", 0, 0.2845, 0.7937], ["Cu", "2b", 0.5, 0.035, 0.7454], ["Cu", "2b", 0.5, 0.2481, 0.531], ["Cu", "2b", 0.5, 0.2478, 0.034], ["Cu", "2b", 0.5, 0.4653, 0.3128], ["O", "2a", 0, 0.064, 0.7278], ["O", "2a", 0, 0.4693, 0.32], ["O", "2b", 0.5, 0.1061, 0.1329], ["O", "2b", 0.5, 0.1365, 0.4138], ["O", "2b", 0.5, 0.1522, 0.8872], ["O", "2b", 0.5, 0.3531, 0.1712], ["O", "2b", 0.5, 0.3566, 0.6534], ["O", "2b", 0.5, 0.387, 0.9277]], "relaxed_in": "r²SCAN", "starting_structure": "a calculated one from the Materials Project"}, "ground_state": {"method": "r²SCAN", "program": "dft", "energy_above_hull_meV_per_atom": 18, "band_gap_eV": 0.42, "magnetic_order": "antiferromagnetic"}, "notes_on_the_results": {"notes": ["With 2% less and more volume (steps of 0.02 in ln V), and the shape and atoms relaxed, in the same magnetic order, the pressure changes by +2.37 and −2.13 GPa, which is a bulk modulus of 113 GPa. Each 1% of volume changes a by 0.23%, b by 0.39% and c by 0.38%.", "The r²SCAN gap changes by +6 meV when squeezed and by −14 meV when stretched, so dE/d ln V is −0.49 eV and dE/dP is 4.4 meV per GPa. The two sides differ, so that slope is rough.", "The gap stays direct, so the least direct gap has nearly the same slope.", "The integral of the spin density's size, which is 0.11 μB per atom, changes by −1.08% when squeezed and by +0.87% when stretched, so d ln m/d ln V is 0.49.", "A slope of under 1 eV in the volume is within the method's error, so even its sign is unsure.", "The remaining notes are on the crystal's structure and ground state.", "Without a U, the gap in r²SCAN of a compound with moments on an open d shell can be several times too narrow."]}, "run_times": {"this_property": ["r²SCAN relaxation in a fixed cell, 6 runs (64 atoms, 54 k-points, spin-polarised): from 75 s (2 steps) to 6.7 min (5 steps) on 16 vCPUs, summing to 26 min.", "r²SCAN single point with band energies, 3 runs (64 atoms, 54 k-points, bands at 20 k-points, spin-polarised): 97 s to 2.9 min each on 16 vCPUs, summing to 7.3 min.", "Together these used 8.9 vCPU-hours."]}}